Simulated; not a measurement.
{"formula": "Rb3Cd2Br3Cl4", "space_group": "Immm", "property": "Bader charges", "method": {"name": "r²SCAN+rVV10, with Bader's analysis of the density", "program": "our DFT code", "known_error": "In our tests on over 100 crystals, our DFT code's and VASP's mean charges of an element differed by 0.01 e in the median, and by about 0.3 e at most, in perchlorates, where our DFT code's match a calculation with all the electrons."}, "notes": ["A Bader charge is not an oxidation state: in a salt it's usually smaller, and in an alloy it also counts how the atoms share the space.", "Our own script averages the atoms' charges, and gives any maximum of the density on a bond between two like atoms of a non-metal or metalloid to those atoms.", "The remaining notes are on the crystal's structure and ground state.", "The gap of a halide in r²SCAN+rVV10 is typically 25 to 35% too narrow, by our tests."], "values": {"mean_charges_e": {"Rb": 0.88, "Cd": 1.16, "Br": -0.67, "Cl": -0.74}, "mean_basin_volumes_Å3": {"Rb": 29.8, "Cd": 15.7, "Br": 36.0, "Cl": 35.0}}, "structure": {"cell": {"a": 5.195, "b": 5.431, "c": 26.926}, "sites": [["Rb", "2a", 0, 0, 0], ["Rb", "4i", 0, 0, 0.1821], ["Cd", "4i", 0, 0, 0.396], ["Br", "2c", 0.5, 0.5, 0], ["Br", "4j", 0.5, 0, 0.0958], ["Cl", "4i", 0, 0, 0.3011], ["Cl", "4j", 0.5, 0, 0.3998]], "relaxed_in": "r²SCAN+rVV10", "starting_structure": "a calculated one from the Alexandria database"}, "ground_state": {"method": "r²SCAN+rVV10", "program": "our DFT code", "energy_above_hull_meV_per_atom": 35, "magnetic_order": "none"}, "notes_on_the_results": {"notes": ["The basins leave out 3% of the cell, where the density is under 0.001 electrons per bohr³."]}, "run_times": {"this_property": ["Our DFT code, r²SCAN+rVV10 single point with Bader charges (12 atoms, 100 k-points): 47 s on 4 vCPUs (Intel Xeon)."]}}